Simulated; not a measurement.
{"fragment": "CHCHCHCHCC", "formula": "C6H4", "face": "β-Mo₂N(001)", "about": "Part of a network of reactions for the thermal atomic layer deposition of Mo2N on itself. The slab was cut from the crystal at rev-vdW-DF2's lattice (a = 4.244, c = 7.987 Å), and is 10.3 Å thick, with its lowest 67% of atoms held and Mo and N outermost. In rev-vdW-DF2 it had the lowest surface energy of 12 endings with the film's own formula, of 8 low-index faces that aren't polar, each in its smallest cell. In rev-vdW-DF2's tests of this slab with Cl, CO and an adatom, a finer k-mesh than the energies' moved an energy of adsorption by up to 0.03 eV (1.3%), a wider cell (where the site was the same) by 0.01 eV (0.4%), and more held layers by 0.01 eV (0.6%), where the percentages are of those energies' mean size. In rev-vdW-DF2 3.5% of the bulk crystal's phonon modes are imaginary, down to 125i cm⁻¹, so it may distort, though this slab didn't. By that functional's static energies this ending would take up more N wherever the film is stable, so a lone fragment here binds to a face that would probably be partly covered. Vibrations are taken on a rigid slab, so by the reduced mass the stretch of a bond to one of its N, other than H's, can be a quarter or more too low. The film is taken to be this form of the crystal, though it may grow in another, or be amorphous.", "method": "Plane-wave PAW DFT. rev-vdW-DF2 made the structures and vibrations, from starts that learned potentials proposed, and r²SCAN+rVV10, optB88-vdW and RPBE are single points on those structures. optB88-vdW is close kin to rev-vdW-DF2, so their agreement shows little, and RPBE has no dispersion, so it binds large fragments too weakly. A star marks what is adsorbed. Each fragment is alone in its cell on a clean face, where a film that grows is crowded and rough. Energies are electronic, with no zero-point energy unless they say so. The slab is Mo72N36, with its lowest 72 atoms held, in a cell of 1.08 nm² by 27.5 Å, with a dipole correction. Its k-mesh is 2×2 shifted for structures and 3×3 shifted for energies, which are extrapolated from a Gaussian smearing of 0.2 eV. Each energy had a search for lower electronic states. rev-vdW-DF2's also tested for a magnet, and the other methods have spin only where it found one. Free molecules and solids were relaxed in rev-vdW-DF2 too, in cells and meshes of their own, and each method has one cutoff for them and the slab. Atoms count as bonded within 1.22 times the sum of their covalent radii plus 0.1 Å, and hollows of different stacking aren't told apart. Wavenumbers are with the slab held still, so by the reduced mass the stretch of a bond to one of its atoms is too low, by up to about half where that atom is much the lighter.", "search": "The learned potential PET-MAD relaxed 112 starts, which were made by docking it at random sites. It then tried 96 changes to the lowest. Another learned potential relaxed 144 more starts. DFT relaxed 5 of the proposed structures.", "known_errors": ["Against 9 binding energies of H, O and small molecules on Ru, Rh and Ir, derived from measurements, the mean absolute error was 0.33 eV (29% of the mean size) in rev-vdW-DF2, 0.49 (43%) in r²SCAN+rVV10, 0.33 (29%) in optB88-vdW and 0.29 (25%) in RPBE. In rev-vdW-DF2, all of them were too strong. RPBE's error is mostly that of NH₃ and two alkanes, which it binds too weakly or not at all. In rev-vdW-DF2, 7 differences between them of over 0.2 eV (0.61 on average) were 25% off, and 100% had the right sign. So rev-vdW-DF2 missed our pass mark (0.2 eV and 25%, with differences under 50% off and 85% right in sign). Trends between faces are barely tested. No measured case had a halogen, a precursor or a large ligand, or was on Mo or a compound.", "A random 75 early fragments were searched again, about three times as hard and from another seed. In rev-vdW-DF2 that found a state over 0.1 eV lower (3% of a mean formation energy) in 6 of them, by at most 0.8 eV. The larger ones among them had had about 50 to 65 starts on PET-MAD, where later ones have 112."], "first_starts_that_became_something_else_on_PET-MAD": {"cyclo[C(C)CHCHCHCH]*": 2, "CHCCHCHCC* + H*": 1, "cyclo[CCCHCHCHCH]*": 1}, "formation_energy_eV": {"reaction": "6 CH4(g) → CHCHCHCHCC* + 10 H2(g)", "rev-vdW-DF2": 5.51, "r²SCAN+rVV10": 6.22, "optB88-vdW": 5.55, "RPBE": 7.75, "range": "2.24 eV, 36% of their mean size (0.71 eV without RPBE)", "signs": "agree"}, "in_rev-vdW-DF2": {"bonded": "C to 4 Mo; C to 2 Mo (×2); C to 1 Mo (×3)", "bonds_to_the_slab_Å": {"C1–Mo(s)": [2.14, 2.2, 2.3, 2.48], "C2–Mo(s)": [2.12, 2.33], "C3–Mo(s)": [2.25], "C5–Mo(s)": [2.65], "C7–Mo(s)": [2.36], "C9–Mo(s)": [2.1, 2.47]}, "own_bonds_Å": {"C1–C2": 1.4, "C2–C3": 1.44, "C3–C5": 1.45, "C5–C7": 1.43, "C7–C9": 1.43}, "bader_charge_e": -1.89, "bader_charges_e": {"C1": -0.77, "C2": -0.36, "C3": -0.15, "C5": -0.1, "C7": -0.15, "C9": -0.42}, "work_function_eV": {"clean": 4.15, "with_it": 4.1}, "d_band_centre_of_the_bonded_atoms_when_clean_eV": -0.3, "largest_move_of_a_slab_atom_Å": 0.39, "wavenumbers_cm-1": "142 188 214 251 316 351 392 431 469 489 524 571 725 757 772 822 852 920 1021 1145 1200 1289 1300 1381 1407 1431 2845 2972 2987 3029", "poses_and_their_eV_above_it_on_the_structures_mesh": [["C to 4 Mo; C to 2 Mo (×2); C to 1 Mo (×3)", 0.0], ["C to 4 Mo; C to 2 Mo (×2); C to 1 Mo (×3)", 0.03], ["C to 4 Mo; C to 2 Mo (×2); C to 1 Mo (×3)", 0.1], ["C to 4 Mo; C to 2 Mo (×2); C to 1 Mo (×3)", 0.28]], "structure_Å": "C1 0.00 0.00 0.80; C2 1.27 -0.03 1.40; C3 1.92 1.15 1.89; H4 1.25 1.88 2.36; C5 3.32 1.51 2.08; H6 3.39 2.49 2.56; C7 4.58 0.84 2.08; H8 5.31 1.38 2.70; C9 5.08 -0.32 1.42; H10 6.07 -0.59 1.85; Mo(s) 1.62 1.50 -0.32; Mo(s) -1.33 -1.33 -0.23; Mo(s) -1.27 1.46 -0.25; Mo(s) 1.52 -1.41 -0.18; Mo(s) 4.74 1.55 -0.17; Mo(s) 4.63 -1.38 -0.34"}, "run_times": ["a search for a fragment's poses with the learned potential PET-MAD (118 atoms): 732 s on 16 vCPUs (AMD EPYC).", "relaxations with a learned potential, and not DFT (118 atoms): 24 s on one shared H100.", "rev-vdW-DF2 relaxation of a slab, 6 runs (108 to 118 atoms): 56 to 320 s each on 16 vCPUs (AMD EPYC, Intel Xeon).", "rev-vdW-DF2 single point on a slab, with a search for lower electronic states, 3 runs (108 to 118 atoms): 31 to 1,487 s each on 16 vCPUs (AMD EPYC, Intel Xeon).", "r²SCAN+rVV10 single point on a slab, with a search for lower electronic states, 2 runs (108 to 118 atoms): 227 to 335 s each on 16 vCPUs (AMD EPYC, Intel Xeon).", "optB88-vdW single point on a slab, with a search for lower electronic states, 2 runs (108 to 118 atoms): 95 to 211 s each on 16 vCPUs (Intel Xeon).", "RPBE single point on a slab, with a search for lower electronic states, 2 runs (108 to 118 atoms): 122 to 257 s each on 16 vCPUs (Intel Xeon).", "rev-vdW-DF2 force constants of an adsorbate by finite differences in the DFT code, 2 runs (118 atoms): 625 to 1,863 s each on 16 vCPUs (AMD EPYC, Intel Xeon)."]}